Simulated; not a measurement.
{"formula": "K4NiO4", "space_group": "P4_2/nmc", "property": "relaxed structure and formation energy", "method": {"name": "r²SCAN+U (U = 2.4 eV on Ni)", "program": "dft", "known_error": "On oxides and halides with a U in our tests, it missed measured formation enthalpies by 0.03 eV per atom and volumes by 1% on average. Its competing phases and elements may have used any of our builds. Put on one zero, their energies agreed within 0.13 meV per atom in nine of ten, but about one magnetic run in fifty ended in another state."}, "notes": ["A learned potential took the relaxation's first steps, and DFT finished it. No distortion of lower symmetry was looked for, except any that an order of spins or orbitals brings, so the crystal may be unstable against one.", "The hull is built from a list of measured and predicted phases of these elements, in the same method. Most of those were relaxed by a learned potential and then loosely by DFT, which in a few left the potential's cell as it was.", "The energies of the metals with a U, and of O₂, F₂ and Cl₂, each have a shift that is fitted to measured formation enthalpies.", "The formation energy is relative to bcc K, Ni's fitted energy and O₂'s fitted energy.", "Our list of phases has no other structure of this formula, so none was compared.", "In our tests on oxides, the gap in r²SCAN with a U missed measured ones by 0.5 eV on average, and was about as often too wide as too narrow.", "r²SCAN+U can choose the wrong magnetic order, or give one to a crystal that really has none."], "caution": "Some of these results are doubtful; see the notes after them.", "structure": {"origin_choice": 2, "cell": {"a": 7.375, "c": 5.831}, "sites": [["K", "8g", 0.25, 0.0308, 0.6156], ["Ni", "2a", 0.75, 0.25, 0.75], ["O", "8g", 0.25, 0.5462, 0.0741]], "relaxed_in": "r²SCAN+U (U = 2.4 eV on Ni)", "before_relaxation": {"source": "a calculated one from the Alexandria database", "space_group": "P4_2/nmc", "origin_choice": 2, "cell": {"a": 7.474, "c": 5.91}, "sites": [["K", "8g", 0.25, 0.0303, 0.6152], ["Ni", "2a", 0.75, 0.25, 0.75], ["O", "8g", 0.25, 0.5472, 0.0751]]}}, "values": {"formation_energy_eV_per_atom": -1.252, "energy_above_hull_meV_per_atom": 67, "band_gap_eV": 0.66, "gap_is_direct": true, "least_direct_gap_eV": 0.66, "density_g_per_cm3": 2.92, "volume_Å3_per_atom": 17.62, "magnetic_order": "antiferromagnetic", "kind_of_order_is_decided_in_this_method": true, "net_moment_μB_per_formula_unit": 0.0, "dimensions_of_bonding": 3, "is_polar": false, "nearest_neighbours_Å": {"Ni–O": 1.82, "K–O": 2.73}, "neighbours": {"K": "6 O (3 at 2.73, 2 at 2.79 and 1 at 3.21 Å) and 1 Ni at 2.97 Å", "Ni": "4 O at 1.82 Å [NiO₄ tetrahedron]", "O": "1 Ni at 1.82 Å and 6 K (3 at 2.73, 2 at 2.79 and 1 at 3.21 Å)"}, "shortest_distances_of_other_pairs_Å": {"K–K": 3.23}, "lowest_mixture_of_other_formulas": [{"formula": "K3NiO3", "space_group": "C2/m", "share_of_atoms": 0.778, "formation_energy_eV_per_atom": -1.338, "structure_is_by_analogy": true}, {"formula": "K2O2", "space_group": "Cmce", "share_of_atoms": 0.222, "formation_energy_eV_per_atom": -1.254, "structure_is_from": "the Materials Project"}], "energy_above_that_mixture_meV_per_atom": 67}, "notes_on_the_results": {"notes": ["The relaxed crystal is itself among the listed phases, one from Alexandria.", "Occupations of the d shells' natural orbitals, out of 1 for each spin, with U = 2.4 eV on Ni: Ni, majority 1.00 × 2, 0.99 × 3 and minority 1.00, 0.57, 0.56, 0.46 × 2.", "The electrons with a U may settle in several states, and this is the lowest that a search found in this cell.", "The band gap is direct, at M. The conduction bands are as low at A, to within 0.01 eV."]}, "run_times": {"relaxation_and_ground_state": ["The learned potential PET-OMat, first guess at the structure, which DFT may not use (18 atoms): 7 s on 4 vCPUs (Intel Xeon).", "r²SCAN+U single point, 9 runs (18 atoms, spin-polarised): from 15 s (48 k-points, light settings) to 39 s (64 k-points, light settings) on 4 vCPUs, summing to 3.4 min.", "r²SCAN+U single point, 8 runs (spin-polarised): from 12 s (18 atoms, 128 k-points) to 27 s (36 atoms, 32 k-points, light settings) on 16 vCPUs, summing to 2.3 min.", "r²SCAN+U search for the lowest filling of the orbitals, 2 runs (18 atoms, 8 k-points, spin-polarised, light settings): 29 s to 2.7 min each on 4 vCPUs (Intel Xeon).", "r²SCAN+U relaxation (18 atoms, 54 k-points, spin-polarised, 6 steps): 12 s on 16 vCPUs (Intel Xeon).", "r²SCAN+U single point (18 atoms, 48 k-points, light settings): 10 s on 4 vCPUs (AMD EPYC).", "r²SCAN+U single point with band energies, 2 runs (18 atoms, 175 k-points, spin-polarised): 30 s (bands at 13 k-points) and 59 s (bands at 67 k-points) on 16 vCPUs (Intel Xeon).", "Together these used 91 vCPU-minutes."]}}